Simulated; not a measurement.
{"series": "dissociative adsorption, as the site changes (reaction: PH₃(g) → PH₂* + H*; crystal: AlN; face: (10-10); cover of the other sites: none)", "what_changes": "the site", "about": "These values are gathered from the members' own records, and the series may have further members that aren't given here. A pair of members is compared in the methods that have both. The methods disagree on it if two put it in opposite orders, each by more than any stated margin, and it's otherwise too close to tell if one is within that margin. Signs are counted likewise. A percentage is null where the mean size is within the margin. Agreement between methods doesn't show that they're right.", "quantities": [{"quantity": "the barrier from the lowest earlier minimum on the surface to the saddle, in eV", "methods_and_checks": ["Plane-wave PAW DFT on slabs in VASP 6.6.1, with no zero-point terms. A learned potential proposed the structures, r²SCAN+rVV10 converged them, and any other method is a single point on those. This sort of step missed our check against measurements. Against 3 measured activation energies of hydrides' and HCl's sticking on Si(001) and Ge(001), with zero-point terms added and the lowest of our mechanisms for each, r²SCAN+rVV10 was off by 0.33 eV on average (98% of their mean size), and too low in each. On the same structures the error was 0.26 eV (77%) in HSE06-D3(BJ), 0.21 eV (62%) in rev-vdW-DF2, 0.19 eV (57%) in RPBE. An apparent activation energy of sticking is only a rough measure of the saddle's energy from the gas. These checks, and any counts of repeated searches, are from calculations in our DFT code, another code. On our DFT code's structures for 81 cases, VASP's barriers and energies differed from that code's by a mean 0.016 eV in r²SCAN+rVV10 (1.4% of their mean size), by 0.009 eV or less in HSE06-D3(BJ) and RPBE (under 1%), and by 0.031 eV in rev-vdW-DF2 (3%). In the 38 quickest of 64 cases that were repeated whole, r²SCAN+rVV10's values differed by a median 0.013 eV (1%). But three of those searches ended with another path or site, and had values up to fourfold, or 1.5 eV, apart. RPBE has no dispersion term, so can put a state that dispersion binds, as it does a large adsorbed molecule, far too high. The methods' agreement is therefore also counted without it."], "members": [{"member": "at two bonded surface atoms (bare Al and bare N)", "r²SCAN+rVV10": 0.85, "HSE06-D3(BJ)": 0.87, "rev-vdW-DF2": 0.83, "RPBE": 0.83}, {"member": "at two top atoms that face each other across a trough (bare Al and bare N)", "r²SCAN+rVV10": 0.32, "HSE06-D3(BJ)": 0.31, "rev-vdW-DF2": 0.3, "RPBE": 0.32}], "agreement": {"margin": 0.03, "all methods but RPBE": {"on_each_member's_sign": {"agree": 2, "disagree": 0}, "on_each_pair's_order": {"agree": 1, "disagree": 0}}, "all methods": {"on_each_member's_sign": {"agree": 2, "disagree": 0}, "on_each_pair's_order": {"agree": 1, "disagree": 0}}, "HSE06-D3(BJ) against r²SCAN+rVV10": {"on_each_member's_sign": {"agree": 2, "disagree": 0}, "on_each_pair's_order": {"agree": 1, "disagree": 0}, "mean_difference": 0.005, "mean_absolute_difference_as_percent_of_the_mean_size": 2.6, "mean_absolute_difference_in_changes_between_members_as_percent_of_their_mean_size": 5.7}, "rev-vdW-DF2 against r²SCAN+rVV10": {"on_each_member's_sign": {"agree": 2, "disagree": 0}, "on_each_pair's_order": {"agree": 1, "disagree": 0}, "mean_difference": -0.02, "mean_absolute_difference_as_percent_of_the_mean_size": 3.4, "mean_absolute_difference_in_changes_between_members_as_percent_of_their_mean_size": 0.0}, "RPBE against r²SCAN+rVV10": {"on_each_member's_sign": {"agree": 2, "disagree": 0}, "on_each_pair's_order": {"agree": 1, "disagree": 0}, "mean_difference": -0.01, "mean_absolute_difference_as_percent_of_the_mean_size": 1.7, "mean_absolute_difference_in_changes_between_members_as_percent_of_their_mean_size": 3.8}}}, {"quantity": "the largest rise on the whole way from the reactants to the products, any desorption included, in eV", "methods_and_checks": ["Plane-wave PAW DFT on slabs in VASP 6.6.1, with no zero-point terms. A learned potential proposed the structures, r²SCAN+rVV10 converged them, and any other method is a single point on those. This sort of step missed our check against measurements. Against 3 measured activation energies of hydrides' and HCl's sticking on Si(001) and Ge(001), with zero-point terms added and the lowest of our mechanisms for each, r²SCAN+rVV10 was off by 0.33 eV on average (98% of their mean size), and too low in each. On the same structures the error was 0.26 eV (77%) in HSE06-D3(BJ), 0.21 eV (62%) in rev-vdW-DF2, 0.19 eV (57%) in RPBE. An apparent activation energy of sticking is only a rough measure of the saddle's energy from the gas. These checks, and any counts of repeated searches, are from calculations in our DFT code, another code. On our DFT code's structures for 81 cases, VASP's barriers and energies differed from that code's by a mean 0.016 eV in r²SCAN+rVV10 (1.4% of their mean size), by 0.009 eV or less in HSE06-D3(BJ) and RPBE (under 1%), and by 0.031 eV in rev-vdW-DF2 (3%). In the 38 quickest of 64 cases that were repeated whole, r²SCAN+rVV10's values differed by a median 0.013 eV (1%). But three of those searches ended with another path or site, and had values up to fourfold, or 1.5 eV, apart. RPBE has no dispersion term, so can put a state that dispersion binds, as it does a large adsorbed molecule, far too high. The methods' agreement is therefore also counted without it."], "members": [{"member": "at two bonded surface atoms (bare Al and bare N)", "r²SCAN+rVV10": 0.85, "HSE06-D3(BJ)": 0.87, "rev-vdW-DF2": 0.83, "RPBE": 0.83}, {"member": "at two top atoms that face each other across a trough (bare Al and bare N)", "r²SCAN+rVV10": 0.32, "HSE06-D3(BJ)": 0.31, "rev-vdW-DF2": 0.3, "RPBE": 0.32}], "agreement": {"margin": 0.03, "all methods but RPBE": {"on_each_member's_sign": {"agree": 2, "disagree": 0}, "on_each_pair's_order": {"agree": 1, "disagree": 0}}, "all methods": {"on_each_member's_sign": {"agree": 2, "disagree": 0}, "on_each_pair's_order": {"agree": 1, "disagree": 0}}, "HSE06-D3(BJ) against r²SCAN+rVV10": {"on_each_member's_sign": {"agree": 2, "disagree": 0}, "on_each_pair's_order": {"agree": 1, "disagree": 0}, "mean_difference": 0.005, "mean_absolute_difference_as_percent_of_the_mean_size": 2.6, "mean_absolute_difference_in_changes_between_members_as_percent_of_their_mean_size": 5.7}, "rev-vdW-DF2 against r²SCAN+rVV10": {"on_each_member's_sign": {"agree": 2, "disagree": 0}, "on_each_pair's_order": {"agree": 1, "disagree": 0}, "mean_difference": -0.02, "mean_absolute_difference_as_percent_of_the_mean_size": 3.4, "mean_absolute_difference_in_changes_between_members_as_percent_of_their_mean_size": 0.0}, "RPBE against r²SCAN+rVV10": {"on_each_member's_sign": {"agree": 2, "disagree": 0}, "on_each_pair's_order": {"agree": 1, "disagree": 0}, "mean_difference": -0.01, "mean_absolute_difference_as_percent_of_the_mean_size": 1.7, "mean_absolute_difference_in_changes_between_members_as_percent_of_their_mean_size": 3.8}}}, {"quantity": "the saddle's energy from the gas, in eV", "methods_and_checks": ["Plane-wave PAW DFT on slabs in VASP 6.6.1, with no zero-point terms. A learned potential proposed the structures, r²SCAN+rVV10 converged them, and any other method is a single point on those. This sort of step missed our check against measurements. Against 3 measured activation energies of hydrides' and HCl's sticking on Si(001) and Ge(001), with zero-point terms added and the lowest of our mechanisms for each, r²SCAN+rVV10 was off by 0.33 eV on average (98% of their mean size), and too low in each. On the same structures the error was 0.26 eV (77%) in HSE06-D3(BJ), 0.21 eV (62%) in rev-vdW-DF2, 0.19 eV (57%) in RPBE. An apparent activation energy of sticking is only a rough measure of the saddle's energy from the gas. These checks, and any counts of repeated searches, are from calculations in our DFT code, another code. On our DFT code's structures for 81 cases, VASP's barriers and energies differed from that code's by a mean 0.016 eV in r²SCAN+rVV10 (1.4% of their mean size), by 0.009 eV or less in HSE06-D3(BJ) and RPBE (under 1%), and by 0.031 eV in rev-vdW-DF2 (3%). In the 38 quickest of 64 cases that were repeated whole, r²SCAN+rVV10's values differed by a median 0.013 eV (1%). But three of those searches ended with another path or site, and had values up to fourfold, or 1.5 eV, apart. RPBE has no dispersion term, so can put a state that dispersion binds, as it does a large adsorbed molecule, far too high. The methods' agreement is therefore also counted without it."], "members": [{"member": "at two bonded surface atoms (bare Al and bare N)", "r²SCAN+rVV10": -0.31, "HSE06-D3(BJ)": -0.41, "rev-vdW-DF2": -0.25, "RPBE": 0.25}, {"member": "at two top atoms that face each other across a trough (bare Al and bare N)", "r²SCAN+rVV10": -0.84, "HSE06-D3(BJ)": -0.97, "rev-vdW-DF2": -0.78, "RPBE": -0.27}], "agreement": {"margin": 0.03, "all methods but RPBE": {"on_each_member's_sign": {"agree": 2, "disagree": 0}, "on_each_pair's_order": {"agree": 1, "disagree": 0}}, "all methods": {"on_each_member's_sign": {"agree": 1, "disagree": 1}, "on_each_pair's_order": {"agree": 1, "disagree": 0}}, "HSE06-D3(BJ) against r²SCAN+rVV10": {"on_each_member's_sign": {"agree": 2, "disagree": 0}, "on_each_pair's_order": {"agree": 1, "disagree": 0}, "mean_difference": -0.115, "mean_absolute_difference_as_percent_of_the_mean_size": 20.0, "mean_absolute_difference_in_changes_between_members_as_percent_of_their_mean_size": 5.7}, "rev-vdW-DF2 against r²SCAN+rVV10": {"on_each_member's_sign": {"agree": 2, "disagree": 0}, "on_each_pair's_order": {"agree": 1, "disagree": 0}, "mean_difference": 0.06, "mean_absolute_difference_as_percent_of_the_mean_size": 10.4, "mean_absolute_difference_in_changes_between_members_as_percent_of_their_mean_size": 0.0}, "RPBE against r²SCAN+rVV10": {"on_each_member's_sign": {"agree": 1, "disagree": 1}, "on_each_pair's_order": {"agree": 1, "disagree": 0}, "mean_difference": 0.565, "mean_absolute_difference_as_percent_of_the_mean_size": 98.3, "mean_absolute_difference_in_changes_between_members_as_percent_of_their_mean_size": 1.9}}}, {"quantity": "the adsorption energy, in eV", "methods_and_checks": ["Plane-wave PAW DFT on slabs in VASP 6.6.1, with no zero-point terms. A learned potential proposed the structures, r²SCAN+rVV10 converged them, and any other method is a single point on those. This sort of step missed our check against measurements. Against 3 measured activation energies of hydrides' and HCl's sticking on Si(001) and Ge(001), with zero-point terms added and the lowest of our mechanisms for each, r²SCAN+rVV10 was off by 0.33 eV on average (98% of their mean size), and too low in each. On the same structures the error was 0.26 eV (77%) in HSE06-D3(BJ), 0.21 eV (62%) in rev-vdW-DF2, 0.19 eV (57%) in RPBE. An apparent activation energy of sticking is only a rough measure of the saddle's energy from the gas. These checks, and any counts of repeated searches, are from calculations in our DFT code, another code. On our DFT code's structures for 81 cases, VASP's barriers and energies differed from that code's by a mean 0.016 eV in r²SCAN+rVV10 (1.4% of their mean size), by 0.009 eV or less in HSE06-D3(BJ) and RPBE (under 1%), and by 0.031 eV in rev-vdW-DF2 (3%). In the 38 quickest of 64 cases that were repeated whole, r²SCAN+rVV10's values differed by a median 0.013 eV (1%). But three of those searches ended with another path or site, and had values up to fourfold, or 1.5 eV, apart. RPBE has no dispersion term, so can put a state that dispersion binds, as it does a large adsorbed molecule, far too high. The methods' agreement is therefore also counted without it."], "members": [{"member": "at two bonded surface atoms (bare Al and bare N)", "r²SCAN+rVV10": -1.16, "HSE06-D3(BJ)": -1.28, "rev-vdW-DF2": -1.08, "RPBE": -0.58}, {"member": "at two top atoms that face each other across a trough (bare Al and bare N)", "r²SCAN+rVV10": -1.16, "HSE06-D3(BJ)": -1.28, "rev-vdW-DF2": -1.08, "RPBE": -0.59}], "agreement": {"margin": 0.03, "all methods but RPBE": {"on_each_member's_sign": {"agree": 2, "disagree": 0}, "on_each_pair's_order": {"agree": 0, "disagree": 0, "too_close_to_tell": 1}}, "all methods": {"on_each_member's_sign": {"agree": 2, "disagree": 0}, "on_each_pair's_order": {"agree": 0, "disagree": 0, "too_close_to_tell": 1}}, "HSE06-D3(BJ) against r²SCAN+rVV10": {"on_each_member's_sign": {"agree": 2, "disagree": 0}, "on_each_pair's_order": {"agree": 0, "disagree": 0, "too_close_to_tell": 1}, "mean_difference": -0.12, "mean_absolute_difference_as_percent_of_the_mean_size": 10.3, "mean_absolute_difference_in_changes_between_members_as_percent_of_their_mean_size": null}, "rev-vdW-DF2 against r²SCAN+rVV10": {"on_each_member's_sign": {"agree": 2, "disagree": 0}, "on_each_pair's_order": {"agree": 0, "disagree": 0, "too_close_to_tell": 1}, "mean_difference": 0.08, "mean_absolute_difference_as_percent_of_the_mean_size": 6.9, "mean_absolute_difference_in_changes_between_members_as_percent_of_their_mean_size": null}, "RPBE against r²SCAN+rVV10": {"on_each_member's_sign": {"agree": 2, "disagree": 0}, "on_each_pair's_order": {"agree": 0, "disagree": 0, "too_close_to_tell": 1}, "mean_difference": 0.575, "mean_absolute_difference_as_percent_of_the_mean_size": 49.6, "mean_absolute_difference_in_changes_between_members_as_percent_of_their_mean_size": null}}}, {"quantity": "the reaction energy, in eV", "methods_and_checks": ["Plane-wave PAW DFT on slabs in VASP 6.6.1, with no zero-point terms. A learned potential proposed the structures, r²SCAN+rVV10 converged them, and any other method is a single point on those. This sort of step missed our check against measurements. Against 3 measured activation energies of hydrides' and HCl's sticking on Si(001) and Ge(001), with zero-point terms added and the lowest of our mechanisms for each, r²SCAN+rVV10 was off by 0.33 eV on average (98% of their mean size), and too low in each. On the same structures the error was 0.26 eV (77%) in HSE06-D3(BJ), 0.21 eV (62%) in rev-vdW-DF2, 0.19 eV (57%) in RPBE. An apparent activation energy of sticking is only a rough measure of the saddle's energy from the gas. These checks, and any counts of repeated searches, are from calculations in our DFT code, another code. On our DFT code's structures for 81 cases, VASP's barriers and energies differed from that code's by a mean 0.016 eV in r²SCAN+rVV10 (1.4% of their mean size), by 0.009 eV or less in HSE06-D3(BJ) and RPBE (under 1%), and by 0.031 eV in rev-vdW-DF2 (3%). In the 38 quickest of 64 cases that were repeated whole, r²SCAN+rVV10's values differed by a median 0.013 eV (1%). But three of those searches ended with another path or site, and had values up to fourfold, or 1.5 eV, apart. RPBE has no dispersion term, so can put a state that dispersion binds, as it does a large adsorbed molecule, far too high. The methods' agreement is therefore also counted without it."], "members": [{"member": "at two bonded surface atoms (bare Al and bare N)", "r²SCAN+rVV10": -2.48, "HSE06-D3(BJ)": -2.67, "rev-vdW-DF2": -2.32, "RPBE": -1.83}, {"member": "at two top atoms that face each other across a trough (bare Al and bare N)", "r²SCAN+rVV10": -1.86, "HSE06-D3(BJ)": -2.04, "rev-vdW-DF2": -1.73, "RPBE": -1.31}], "agreement": {"margin": 0.03, "all methods but RPBE": {"on_each_member's_sign": {"agree": 2, "disagree": 0}, "on_each_pair's_order": {"agree": 1, "disagree": 0}}, "all methods": {"on_each_member's_sign": {"agree": 2, "disagree": 0}, "on_each_pair's_order": {"agree": 1, "disagree": 0}}, "HSE06-D3(BJ) against r²SCAN+rVV10": {"on_each_member's_sign": {"agree": 2, "disagree": 0}, "on_each_pair's_order": {"agree": 1, "disagree": 0}, "mean_difference": -0.185, "mean_absolute_difference_as_percent_of_the_mean_size": 8.5, "mean_absolute_difference_in_changes_between_members_as_percent_of_their_mean_size": 1.6}, "rev-vdW-DF2 against r²SCAN+rVV10": {"on_each_member's_sign": {"agree": 2, "disagree": 0}, "on_each_pair's_order": {"agree": 1, "disagree": 0}, "mean_difference": 0.145, "mean_absolute_difference_as_percent_of_the_mean_size": 6.7, "mean_absolute_difference_in_changes_between_members_as_percent_of_their_mean_size": 4.8}, "RPBE against r²SCAN+rVV10": {"on_each_member's_sign": {"agree": 2, "disagree": 0}, "on_each_pair's_order": {"agree": 1, "disagree": 0}, "mean_difference": 0.6, "mean_absolute_difference_as_percent_of_the_mean_size": 27.6, "mean_absolute_difference_in_changes_between_members_as_percent_of_their_mean_size": 16.1}}}]}